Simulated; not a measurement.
{"film": "amorphous In₂O₃", "defect": "an added water molecule", "series": "Water molecules in amorphous In₂O₃, from site to site", "method": "Plane-wave PAW DFT in our DFT code, at the one k-point (¼, ¼, ¼) and at the film's own fixed lattice. r²SCAN found the structures, with the middle of a smooth cutoff at 330 eV in the searches and then at 540 eV. HSE06, DD-PBE0 and HISS are single points at those structures, at 510 eV. DD-PBE0 has 1/ε∞ = 0.243 of exact exchange, by the film's calculated ε∞, and HISS is a double range-separated hybrid. An even number of electrons was relaxed without spin, and then tested for a lower magnetic state in r²SCAN, but not in the hybrids. \"HSE06, relaxed\" is no single point, but has each structure converged again in HSE06. At each charge DFT relaxed starting structures about the site. Where a first round of those gave a form of the wanted sort, with an even number of electrons, a learned potential proposed more. The lowest form of that sort was taken, which needn't be the lowest in the cell. Where hops were searched, it then settled, step by step, into any lower minimum that it reaches with its charge kept, either over less than 0.2 eV or, if that minimum is no hop away, by a way no higher than its lowest hop. The film wasn't annealed about it. Only the neutral molecule was searched, whole or split into two hydroxyls. For those, each H in turn was also tried on every O within 6 Å of the chosen one, so they needn't be neighbours. The first starts lay within about 3.5 Å of the chosen O, and were followed wherever they relaxed to. No dispersion correction was added, which would lower a molecule's energy in the film. Its turning and rattling are treated as harmonic vibrations, which is crude in a wide void. A formation energy counts from the free molecule at rest. The edges are from a 2×2×2 mesh through Γ. Electrons that spread over more than a quarter of the atoms are the band's, and give no value. Atoms' charges and spins, lengths and harmonic wavenumbers are r²SCAN's, the last with all but the defect's own atoms held. A free energy adds the ideal gases, those atoms' modes and an O₂'s spin states, less the chosen O's three modes for each O of the film that those atoms include or replace, and no other change in the film's vibrations or edges. To see whether the glass itself had relaxed, each of r²SCAN's forms was undone and relaxed, which can miss a gain. A form one hop away wasn't, and may include one. It's the end of a hop that was recorded, and others may end lower. In, Ga and Zn count as bonded to O, F or N within 2.65, 2.35 and 2.5 Å, and to Cl within 0.35 more. Two anions are bonded within 2.1 Å, or 2.3 with Cl. A metal's count of O leaves out an added O₂. Its bond to O is broken or made if it passes that length by 0.15 Å on both sides. Coordinates are in Å from the middle of the defect's anions, or from the O that has most of a lone hole, as are a form's distances to the chosen site and to other forms. The film's change leaves out any atom that is added or taken out, with its bonds.", "film's_making": "The film is modelled by 7 cubic, periodic and stoichiometric cells of 180 atoms, with no surface and no hydrogen of their own. A learned potential cooled each from a melt, at 30 K/ps from 1,900 to 700 K, at no pressure. Most compositions were cooled more slowly, but those like this one then tend to crystallise. 5 more of this film's cells were dropped for beginning to crystallise. r²SCAN relaxed the cells to zero pressure, though a cube keeps a shear stress of about 1 GPa, and aged them: it put a vacancy (neutral, and +2) or a proton at each O, or a hydride beside each metal atom, relaxed, undid that and relaxed again, and kept any form that was over 0.04 eV lower with no O–O or metal–metal bond. A wider search can still find lower ones. A sputtered or ALD film isn't made so, and its structure may differ.", "known_errors": "At 30 sites of ten such defects in three compositions, r²SCAN's search was repeated with up to twice the starts and other random shakes. Of their 55 forms, 51 kept their energy within 0.05 eV. The other four differed by 0.3 to 0.5 eV (20 to 35% of r²SCAN's mean gap), two each way, so a search can miss a lower form. In cells four times as large, relaxed again in r²SCAN at the lower cutoff and with no new search, 55 formation energies moved by 0.13 eV, and 39 levels by 0.12 (root mean squares; both about 9% of that gap). Those of charged added O, of two holes and of two trapped electrons moved by up to 0.5. At the same structures, 16 r²SCAN levels differed in VASP by 0.04 eV, and 47 formation energies by 0.08 (root mean squares; 3 and 6% of that gap).", "lab_check": "No energy or level of this defect in an amorphous film was compared with a measurement, so those and their trends with composition are unchecked. In crystals, the enthalpies of making Zn(OH)₂, GaOOH and In(OH)₃ from their metals' oxides and water vapour were compared with measured ones, at 298 K and with r²SCAN's harmonic modes. HSE06's were 20% off (0.14 eV for each H₂O; a root mean square), within our bar of 0.2 eV, DD-PBE0's 19%, HISS's 18% and r²SCAN's 6%. HSE06's changes between metals were off by 97% of the measured changes (0.2 eV), which misses our bar of 50%, mostly as it binds GaOOH's water too weakly. The other hybrids' were about as far off, and r²SCAN's by 25%.", "cell": {"atoms": "In72 O108", "side_Å": 13.43, "film's_density_g/cm³": 6.77}, "site": "cell 5, site 140, an O that was chosen beside its cell's widest void", "cell's_gap_eV": {"r²SCAN": 1.09, "HSE06": 1.99, "DD-PBE0": 2.61, "HISS": 2.88, "HSE06, relaxed": 2.06}, "charges": [{"charge": "0", "starting_structures": "171", "it_is": "two hydroxyls", "its_anions": [{"atom": "O", "its_metals_(and_how_many_O_each_has)": "In at 2.15 Å (6 O), In at 2.17 Å (5 O), In at 2.19 Å (6 O)", "Bader_charge_e": -1.3}, {"atom": "O", "its_metals_(and_how_many_O_each_has)": "In at 2.14 Å (6 O), In at 2.17 Å (5 O)", "Bader_charge_e": -1.27}], "hydrogen": [{"nearest_O_Å": 0.981, "next_O_Å": 1.9, "between_those_O_Å": 2.83, "nearest_O's_metals": "In at 2.14 Å (6 O), In at 2.17 Å (5 O)", "other_H_Å": 3.48, "Bader_charge_e": 0.59}, {"nearest_O_Å": 0.984, "next_O_Å": 1.85, "between_those_O_Å": 2.76, "nearest_O's_metals": "In at 2.15 Å (6 O), In at 2.17 Å (5 O), In at 2.19 Å (6 O)", "other_H_Å": 3.48, "Bader_charge_e": 0.63}], "from_the_chosen_site_Å": 3.89, "film's_change": {"furthest_move": "O by 1.61 Å", "move_over_0.5_Å": "1 O", "bonds_broken": "1 In–O"}, "its_own_atoms'_wavenumbers_cm⁻¹": [3424, 3359, 1066, 969, 826, 679, 500, 468, 431, 349, 291, 201], "formation_energy_eV": {"r²SCAN": -1.22, "HSE06": -0.86, "DD-PBE0": -0.88, "HISS": -1.02}, "to_add_for_a_free_energy_eV": {"against": "0.01 bar of H₂O", "100 °C": 0.86}, "lowest_form_of_the_other_sort": {"it_is": "a whole molecule", "its_anions": [{"atom": "O", "its_metals_(and_how_many_O_each_has)": "In at 2.25 Å (5 O)", "Bader_charge_e": -1.27}], "hydrogen": [{"nearest_O_Å": 1.018, "next_O_Å": 1.59, "between_those_O_Å": 2.57, "nearest_O's_metals": "In at 2.25 Å (5 O)", "other_H_Å": 1.501, "Bader_charge_e": 0.62}, {"nearest_O_Å": 0.988, "next_O_Å": 1.72, "between_those_O_Å": 2.69, "nearest_O's_metals": "In at 2.25 Å (5 O)", "other_H_Å": 1.501, "Bader_charge_e": 0.6}], "from_the_chosen_site_Å": 2.3, "film's_change": {"furthest_move": "O by 0.53 Å", "move_over_0.5_Å": "2 O", "bonds_broken": "1 In–O", "bonds_made": "1 In–O"}, "its_own_atoms'_wavenumbers_cm⁻¹": [3247, 2714, 1722, 1049, 875, 743, 383, 252, 248], "formation_energy_eV": {"r²SCAN": -0.14, "HSE06": 0.09, "DD-PBE0": 0.08, "HISS": -0.12, "HSE06, relaxed": 0.14}, "to_add_for_a_free_energy_eV": {"against": "0.01 bar of H₂O", "100 °C": 0.85}}}], "two_hydroxyls_over_the_whole_molecule_eV": {"r²SCAN": -1.08, "HSE06": -0.95, "DD-PBE0": -0.96, "HISS": -0.9}, "notes": ["At charge 0, relaxing in HSE06 led to another structure, with a move of 0.8 Å, so that has no value."], "note_on_the_runs": "A run of rough relaxations has up to four, with the time of all and the steps of the longest.", "run_times": ["rough r²SCAN relaxations of a search, in our DFT code, 46 runs (180 to 183 atoms): 263 to 2,395 s each on 4 vCPUs (AMD EPYC, Intel Xeon).", "relaxations with a learned potential, and not DFT (183 atoms): 8 s on one shared H100.", "r²SCAN relaxation and single point, in our DFT code, 2 runs (183 atoms): 304 to 1,629 s each on 8 vCPUs (Intel Xeon).", "single points in HSE06, DD-PBE0, HISS, with the search for lower states, in our DFT code, 2 runs (183 atoms): 43 to 81 s each on one H100.", "HSE06 relaxation and single point, in our DFT code, 2 runs (183 atoms): 24 to 34 s each on one H100.", "r²SCAN force constants by finite differences, in our DFT code, 3 runs (180 to 183 atoms): 253 to 935 s each on 8 vCPUs (AMD EPYC).", "the molecule H₂O in each method, with its modes, in our DFT code (3 atoms): 138 s on 8 vCPUs (AMD EPYC).", "rough r²SCAN relaxations of a search, in our DFT code (180 atoms): 38 s on 8 vCPUs (AMD EPYC).", "r²SCAN relaxation and single point, in our DFT code (180 atoms): 15 s on one H200.", "single points in HSE06, DD-PBE0, HISS, with the search for lower states, in our DFT code (180 atoms): 36 s on one H200.", "HSE06 relaxation and single point, in our DFT code (180 atoms): 24 s on one H200.", "single points in r²SCAN, HSE06, DD-PBE0, HISS, with the search for lower states, in our DFT code (180 atoms): 147 s on one H200.", "single points in HSE06, with the search for lower states, in our DFT code (180 atoms): 46 s on one H200."]}